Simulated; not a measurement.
{"formula": "LaPdAlSi2", "space_group": "I-4m2", "property": "band gap", "method": {"name": "HSE06, without phonons or spin–orbit coupling", "program": "dft", "known_error": "In our tests HSE06 closed several narrow gaps, of up to 0.3 eV, and an optical one of 0.75 eV. A zero can also be false where the real crystal has a lower symmetry."}, "structure": {"cell": {"a": 4.186, "c": 10.477}, "sites": [["La", "2a", 0, 0, 0], ["Pd", "2c", 0, 0.5, 0.25], ["Al", "2d", 0, 0.5, 0.75], ["Si", "4e", 0, 0, 0.3852]], "relaxed_in": "r²SCAN", "starting_structure": "a calculated one from the Alexandria database"}, "values": {"band_gap_eV": 0.0}, "ground_state": {"method": "r²SCAN", "program": "dft", "energy_above_hull_meV_per_atom": 16, "band_gap_eV": 0.0, "magnetic_order": "none"}, "run_times": {"this_property": ["HSE06 single point with band energies (5 atoms, 147 k-points, bands at 9 k-points): 14 s on 16 vCPUs (AMD EPYC)."]}}